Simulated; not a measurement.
{"formula": "Ba2Ga3Si2", "space_group": "C2/m", "property": "optical response and colour of a metal", "method": {"name": "r²SCAN", "program": "dft", "known_error": "In our tests on 21 metals, its reflectance near 633 nm missed the measured one by 4 percentage points in the median, but by 19 to 28 in copper, TiN and AuAl₂, and in an earlier test by 38 in VN."}, "notes": ["The spectrum is that of independent particles, without local fields or spin–orbit coupling. The free electrons' damping isn't calculated, but taken as 0.1 eV. The transitions between bands are smeared by 0.1 eV, and their lifetimes, which would smooth peaks and dips, are left out.", "A reflectance is a flat surface's at normal incidence, and the colour is that of its mirror reflection in daylight. They and ε are means over polarisations. The film is free-standing and has that mean ε, and the sunlight is AM1.5G. The sphere is far smaller than the wavelength, and a value for a range is a mean over photon energy.", "The lowest plasmon is taken as the first energy at which ε₁ rises through zero with an ε₂ under 2, or under 5 if that zero is sharp. The strongest peak of energy loss can lie far higher. Over 8 eV ε₁ often grazes zero, so the plasmon can be many eV wide, and another zero could have counted. Its energy hasn't been tested against measurement."], "values": {"unscreened_plasma_energy_of_free_electrons_eV": 3.33, "least_unscreened_plasma_energy_over_polarisations_eV": 2.04, "polarisation_of_plasmon_and_onset": "in the direction in which the crystal conducts best", "lowest_plasmon_eV": 11.42, "interband_onset_eV": null, "reflectance_percent": {"450 nm": 54, "550 nm": 50, "633 nm": 48, "650 nm": 47}, "permittivity_at_633_nm": {"ε1": 8.1, "ε2": 19}, "interband_ε2": {"0.5 eV": 23, "0.75 eV": 16, "1 eV": 18, "1.25 eV": 19, "1.5 eV": 19, "2 eV": 19, "3 eV": 16, "5 eV": 6.1}, "colour_CIELAB": {"L*": 76, "a*": 0, "b*": -4, "C*": 4}, "sunlight_absorbed_by_an_opaque_piece_percent": 49, "daylight_through_a_10_nm_film_percent": 22, "width_of_hyperbolic_range_eV": 0.0, "absorption_of_a_small_sphere_in_water_um2_per_um3": {"400 to 700 nm": 12, "700 to 1350 nm": 5.0}, "mean_interband_ε2_from_800_to_2500_nm": 18}, "structure": {"cell": {"a": 12.765, "b": 4.169, "c": 6.85, "beta": 98.89}, "sites": [["Ba", "4i", 0.331, 0, 0.2741], ["Ga", "2a", 0, 0, 0], ["Ga", "4i", 0.3849, 0, 0.8017], ["Si", "4i", 0.0552, 0, 0.3738]], "relaxed_in": "r²SCAN", "starting_structure": "a calculated one from the Alexandria database"}, "ground_state": {"method": "r²SCAN", "program": "dft", "energy_above_hull_meV_per_atom": 102, "magnetic_order": "none"}, "notes_on_the_results": {"notes": ["The free electrons' plasma energy is 3.33 eV (3.8 nearly perpendicular to the ab plane, 3.8 along b and 2.0 at 4° from a). The plasmon is given for light polarised in the direction in which the crystal conducts best. That polarisation's ε₁ first rises through zero at 0.83 eV, but with an ε₂ of 26 that is too damped to count as a plasmon. The lowest zero that is sharp, or has little loss, is the plasmon at 11.42 eV.", "Up to 8 eV, the mean ε₂ of the transitions between bands has a local peak of 20 at 2.5 eV. For light polarised in the direction in which the crystal conducts best, the ε₂ of the transitions between bands is already over 1 at 0.3 eV, the lowest energy that is looked at, so no onset is given. A clear window, in which it stays under 1 just above the plasmon, is looked for only where the plasmon lies under 5 eV.", "At 633 nm, by axis, ε is 2.9 + 23i at 22° from c, 9.5 + 22i along b and 12 + 12i at 13° from a. Depending on the polarisation, the reflectance runs from 40 to 54%, a contrast of 14 points.", "The absorption of a small sphere of it in water has no strong, clear peak between 0.5 and 5 eV, but rises to 83 μm² per μm³ by 5 eV. The sphere's plasmon needs ε₁ near −3.5 and a small ε₂.", "From 2.14 eV to 3.90 eV, ε₁ is negative for one polarisation and positive for another, and that is the widest of several such stretches. But to count as hyperbolic it has to be larger in size than ε₂ in both, and no such range is 0.05 eV wide. Within that stretch it comes nearest at 2.92 eV, where ε is −9.3 + 21i along b and 6.5 + 15i at 7° from a."]}, "run_times": {"this_property": ["r²SCAN single point with independent-particle optics (7 atoms, 384 k-points, 95 bands, k·p interpolation between the k-points): 3.0 min on 4 vCPUs (Intel Xeon)."]}}